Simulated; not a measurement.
{"formula": "YFeCo3B", "space_group": "P6/mmm", "property": "shifts of the vibrations at Γ with pressure", "method": {"name": "harmonic modes at Γ, from force constants by displacements in r²SCAN, in cells with 2% less and more volume, with the shape and atoms relaxed, in the same magnetic order", "program": "Our DFT code for the force constants for the three cells and the bulk modulus for the crystal's structure, with our own scripts for the modes and their slopes", "known_error": "In our only test on a metal, Sb, the slope was nearly twice the measured one, while in 14 insulators without moments, half of 62 measured slopes, all under 10 cm⁻¹ per GPa, were met within 0.4. In a Co-rich magnet single modes, above all soft ones, can depend much on the PAW data, and differ much from VASP's."}, "notes": ["A Grüneisen parameter is −d ln ν/d ln V, and a slope is that times the frequency over the bulk modulus, both at zero pressure and 0 K.", "Under 50 cm⁻¹ neither a Grüneisen parameter nor a slope counts as a value, since a small error in the forces can change them much.", "In our tests, two codes' Grüneisen parameters differed by up to 0.15 for lines above 170 cm⁻¹, and mostly by up to 0.4 for those from 90 to 150, and none under 90 was compared. For a line near 90 cm⁻¹ that pressure softens fast, they were −5.9 and −4.4.", "In our tests on 20 non-magnetic metals in r²SCAN, 1.5 times the k-points along each axis changed the highest line's Grüneisen parameter by 3% or less in 18, and by 10 and 14% in the other two.", "The k-points can move a metal's low modes far: in our tests a denser mesh raised one by half in one metal, and made a large imaginary one real in another.", "The remaining notes are on the crystal's structure and ground state.", "r²SCAN puts the magnetic metals Cr, Fe and Co too low in energy beside many of their compounds, so one that has been made can seem unstable, most of all where that element is among its competing phases.", "r²SCAN can give a metal moments that are too large, or that the real one lacks, and can choose the wrong order."], "caution": "Some of these results are doubtful; see the notes after them.", "structure": {"cell": {"a": 5.061, "c": 6.804}, "sites": [["Y", "1a", 0, 0, 0], ["Y", "1b", 0, 0, 0.5], ["Fe", "2c", "1/3", "2/3", 0], ["Co", "6i", 0.5, 0, 0.2869], ["B", "2d", "1/3", "2/3", 0.5]], "relaxed_in": "r²SCAN", "starting_structure": "a calculated one from the Materials Project"}, "values": {"highest_mode_slope_cm-1_per_GPa": 5.9, "highest_mode_gruneisen_parameter": 1.56, "least_gruneisen_parameter_of_modes_from_50_cm-1": 0.3, "modes": [{"frequency_cm-1": 39, "symmetry": "E1u", "allowed_in": "infrared", "gruneisen_parameter": null, "slope_cm-1_per_GPa": null, "kinetic_energy_and_motion": "Y 70%, Co 17%"}, {"frequency_cm-1": 109, "symmetry": "A2u", "allowed_in": "infrared", "gruneisen_parameter": 1.7, "slope_cm-1_per_GPa": 1.1, "kinetic_energy_and_motion": "Y 75%"}, {"frequency_cm-1": 148, "symmetry": "E1u", "allowed_in": "infrared", "gruneisen_parameter": 2.0, "slope_cm-1_per_GPa": 1.9, "kinetic_energy_and_motion": "Y 49%, Co 44%"}, {"frequency_cm-1": 160, "symmetry": "E2g", "allowed_in": "Raman", "gruneisen_parameter": 0.3, "slope_cm-1_per_GPa": 0.3, "kinetic_energy_and_motion": "Co 60%, Fe 38%"}, {"frequency_cm-1": 162, "symmetry": "E1g", "allowed_in": "Raman", "gruneisen_parameter": 1.0, "slope_cm-1_per_GPa": 1.0, "kinetic_energy_and_motion": "Co 100%"}, {"frequency_cm-1": 177, "symmetry": "A2u", "allowed_in": "infrared", "gruneisen_parameter": 0.91, "slope_cm-1_per_GPa": 1.0, "kinetic_energy_and_motion": "Y 97%"}, {"frequency_cm-1": 197, "symmetry": "B1u", "allowed_in": "neither Raman nor infrared", "gruneisen_parameter": 0.39, "slope_cm-1_per_GPa": 0.5, "kinetic_energy_and_motion": "Co 100%"}, {"frequency_cm-1": 198, "symmetry": "B2g", "allowed_in": "neither Raman nor infrared", "gruneisen_parameter": 0.32, "slope_cm-1_per_GPa": 0.4, "kinetic_energy_and_motion": "Co 100%"}, {"frequency_cm-1": 203, "symmetry": "E2u", "allowed_in": "neither Raman nor infrared", "gruneisen_parameter": 2.02, "slope_cm-1_per_GPa": 2.5, "kinetic_energy_and_motion": "Co 100%"}, {"frequency_cm-1": 210, "symmetry": "B1g", "allowed_in": "neither Raman nor infrared", "gruneisen_parameter": 1.39, "slope_cm-1_per_GPa": 1.8, "kinetic_energy_and_motion": "Fe 76%, Co 22%"}, {"frequency_cm-1": 221, "symmetry": "E2g", "allowed_in": "Raman", "gruneisen_parameter": 1.97, "slope_cm-1_per_GPa": 2.7, "kinetic_energy_and_motion": "Fe 62%, Co 37%"}, {"frequency_cm-1": 221, "symmetry": "E1u", "allowed_in": "infrared", "gruneisen_parameter": 1.04, "slope_cm-1_per_GPa": 1.4, "kinetic_energy_and_motion": "Fe 60%, Y 27%"}, {"frequency_cm-1": 222, "symmetry": "E1g", "allowed_in": "Raman", "gruneisen_parameter": 1.97, "slope_cm-1_per_GPa": 2.7, "kinetic_energy_and_motion": "Co 100%"}, {"frequency_cm-1": 238, "symmetry": "E1u", "allowed_in": "infrared", "gruneisen_parameter": 1.47, "slope_cm-1_per_GPa": 2.2, "kinetic_energy_and_motion": "Co 64%, Y 28%"}, {"frequency_cm-1": 239, "symmetry": "A1g", "allowed_in": "Raman", "gruneisen_parameter": 1.44, "slope_cm-1_per_GPa": 2.1, "kinetic_energy_and_motion": "Co 100%"}, {"frequency_cm-1": 274, "symmetry": "A2u", "allowed_in": "infrared", "gruneisen_parameter": 2.24, "slope_cm-1_per_GPa": 3.8, "kinetic_energy_and_motion": "Fe 71%, Co 27%"}, {"frequency_cm-1": 300, "symmetry": "B1g", "allowed_in": "neither Raman nor infrared", "gruneisen_parameter": 2.16, "slope_cm-1_per_GPa": 4.0, "kinetic_energy_and_motion": "Co 71%, Fe 24%"}, {"frequency_cm-1": 306, "symmetry": "B2u", "allowed_in": "neither Raman nor infrared", "gruneisen_parameter": 2.86, "slope_cm-1_per_GPa": 5.4, "kinetic_energy_and_motion": "Co 100%"}, {"frequency_cm-1": 472, "symmetry": "E1u", "allowed_in": "infrared", "gruneisen_parameter": 1.21, "slope_cm-1_per_GPa": 3.5, "kinetic_energy_and_motion": "B 91%; stretches Co–B"}, {"frequency_cm-1": 487, "symmetry": "E2g", "allowed_in": "Raman", "gruneisen_parameter": 1.41, "slope_cm-1_per_GPa": 4.3, "kinetic_energy_and_motion": "B 97%; stretches Co–B"}, {"frequency_cm-1": 588, "symmetry": "A2u", "allowed_in": "infrared", "gruneisen_parameter": 1.41, "slope_cm-1_per_GPa": 5.2, "kinetic_energy_and_motion": "B 95%; stretches Co–B"}, {"frequency_cm-1": 611, "symmetry": "B1g", "allowed_in": "neither Raman nor infrared", "gruneisen_parameter": 1.56, "slope_cm-1_per_GPa": 5.9, "kinetic_energy_and_motion": "B 93%; stretches Co–B"}], "bulk_modulus_GPa": 161, "percent_change_of_axes_for_1_percent_of_volume": {"a": 0.37, "c": 0.26}}, "ground_state": {"method": "r²SCAN", "program": "our DFT code", "energy_above_hull_meV_per_atom": 74, "magnetic_order": "antiferromagnetic"}, "notes_on_the_results": {"notes": ["Frozen waves, with the older PAW data and other k-points and smearing, don't reproduce the mode at 39 cm⁻¹, so its frequency and any shift are doubtful.", "If it's really a metal, free electrons largely hide the infrared lines.", "A separate calculation of its harmonic spectrum, by frozen waves, found no imaginary mode at its own wavevectors.", "The structure was relaxed with older ones.", "Our DFT code estimates that the displacements' finite size may move the frequencies by up to about 1%, so lines that are closer than that may be in the other order.", "Our DFT code warns that the open d shell makes at least one vibration anharmonic, so that its harmonic frequency may be far off, even at 0 K.", "The spins follow the vibrations here. Real ones may be too slow for that, which would raise some frequencies."]}, "run_times": {"this_property": ["Our DFT code, r²SCAN relaxation in a fixed cell, 5 runs (24 atoms, 400 k-points, spin-polarised): from 34 s (1 step) to 74 s (3 steps) on 16 vCPUs (AMD EPYC), summing to 4.1 min.", "Our DFT code, r²SCAN finite-difference Γ-point phonons with their ground state, 3 runs (24 atoms, 400 k-points, spin-polarised): 52 to 73 min each on 60 vCPUs (Intel Xeon), summing to 3.0 h.", "Together these used 182 vCPU-hours."]}}